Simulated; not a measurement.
{"material": "Na on AlGaN₂(0001)", "family": "contacts to nitride semiconductors", "design": {"semiconductor": "AlGaN2", "face": "(0001)", "contact": "Na"}, "name": "Na on AlGaN₂(0001)", "semiconductor": "AlGaN2", "semiconductor_face": "(0001)", "contact": "Na", "contact_structure": "bcc", "contact_space_group": "Im-3m", "spin": "none, so any magnetic order is left out", "terminating_element": null, "segregated_element": null, "method": "Periodic cells of alternating semiconductor and contact, each with two interfaces and its own orientation of the contact, which takes the strain. The learned potential PET-MAD chose each cell's endings and arrangement. Our DFT code then relaxed all but the semiconductor's middle in r²SCAN (PAW, 480 eV). A barrier joins r²SCAN's Fermi level to the bulk's HSE06 band edges through the electrostatic potential in that middle, with spin–orbit coupling in the valence edge. It is the named face's, and the interface energy is the mean of that face's and the opposite one's. The interface energy is against the bulk semiconductor and the strained contact, whose strain energy is the learned potential's, at the chemical potentials given, which are in the middle of any range that is left free, and against the pure element for any added atoms. That with no reservoir has each cell at the potentials that favour it least, of those that the two crystals allow with the difference between the two mixed elements held as given. A relaxation has settled once its forces are under 0.12 eV/Å and the next step promises under 0.03 eV, or once they are under 0.35 eV/Å and two steps have gained under 0.03 eV.", "check_against_measurements": {"summary": "This method failed its comparison with measurements on such contacts. Against published electron barriers of 13 contacts on GaN and AlN, it was 1.16 eV off (root mean square), though studies of n-type and p-type layers differ by more than that among themselves. Within one study, the difference between two contacts was 1.00 eV off, which is worse than the 0.42 eV of predicting none. AlGaN₂, BN, most compounds and interface energies are unchecked. That comparison came before the search was made to favour stoichiometric faces, and a rerun of most of its cases was still worse than predicting none. The calculated gaps of GaN and AlN are 3.15 and 5.61 eV, against a measured 3.43 (Liu et al., MRS Proceedings) and 6.02 (Physical Review B 82, 075208, 2010). So these values are this method's, and aren't known to be a real contact's.", "properties": {}}, "notes": ["across this face the ordered alloy is a stack of pure planes, and each face is tried with only three of its four endings, so which parent compound's layer the contact meets, and a surplus of up to a plane, needn't be a preference", "on this polar face the barrier is rough, as the potential's slope in the semiconductor's middle is followed in a straight line to the face", "every interface is clean and at 0 K; the search lets the outer 3 to 4 Å of each crystal mix, which for a reactive metal can take up most or all of the contact, as that may be only 11 Å thick", "the search is short and can miss the lowest arrangement, and the barriers have no image lowering or band bending", "the k-mesh is shifted to leave out the zone's centre, so states at a band's very edge aren't sampled; a negative barrier means that the Fermi level lies in the band, and its size is rough", "VASP supplied the band edges' small steps from the k-mesh to the true extrema, and the spin–orbit shift", "the two mixed elements' chemical potentials differ as the energies of formation of AlN and GaN do, or as nearly as the contact allows", "in choosing the cells, any more or less N than a stoichiometric face has was priced at whichever end of the semiconductor's range of chemical potentials favours it least", "AlGaN₂ is an ordered crystal, which stands for the alloy with equal parts", "the search could add or remove outer atoms, so the element that meets the contact needn't be the one that usually ends this face"], "electron_barrier_eV": 1.19, "hole_barrier_eV": 2.99, "hse06_band_gap_eV": 4.18, "interface_energy_J_per_m2": 1.1, "interface_energy_with_no_reservoir_J_per_m2": 1.1, "values_are": "means over the cells", "cells_without_a_result": 0, "barrier_standard_error_eV": 0.16, "barrier_standard_error_is": "from the 0.27 eV by which such a contact's cells usually scatter", "chemical_potentials_against_the_elements_eV": {"Al": -2.6, "Ga": -0.65, "N": -0.65, "Na": 0.0}, "cells": [{"contact_face": "(211)", "contact_strains_percent": [5.3, -0.7], "area_angstrom2": 68.5, "formula": "Al32Ga40N72Na26", "electron_barrier_eV": 1.45, "hole_barrier_eV": 2.73, "interface_energy_J_per_m2": 1.02, "rough_electron_barrier_at_the_opposite_face_eV": 2.84, "k_mesh": [4, 4, 1], "largest_force_eV_per_angstrom": 0.11, "relaxation_settled": true, "thickest_mixed_layer_angstrom": 0.0, "contact_atoms": 26, "contact_atoms_over_3.6_angstrom_from_the_semiconductors": 12, "structure_from_the_learned_potential": {"lattice_angstrom": [[6.291, 0.0, 0.0], [0.0, 10.896, 0.0], [1.971, 0.933, 35.424]], "species": ["Na", "Na", "Na", "Na", "Na", "Na", "Na", "Na", "N", "N", "N", "N", "N", "N", "N", "N", "Ga", "Ga", "Ga", "Ga", "Ga", "Ga", "Ga", "Ga", "N", "N", "N", "N", "N", "N", "N", "N", "Al", "Al", "Al", "Al", "Al", "Al", "Al", "Al", "N", "N", "N", "N", "N", "N", "N", "N", "Ga", "Ga", "Ga", "Ga", "Ga", "Ga", "Ga", "Ga", "N", "N", "N", "N", "N", "N", "N", "N", "Al", "Al", "Al", "Al", "Al", "Al", "Al", "Al", "N", "N", "N", "N", "N", "N", "N", "N", "Ga", "Ga", "Ga", "Ga", "Ga", "Ga", "Ga", "Ga", "N", "N", "N", "N", "N", "N", "N", "N", "Al", "Al", "Al", "Al", "Al", "Al", "Al", "Al", "N", "N", "N", "N", "N", "N", "N", "N", "Ga", "Ga", "Ga", "Ga", "Ga", "Ga", "Ga", "Ga", "Al", "Al", "N", "N", "N", "N", "N", "N", "N", "N", "Al", "Al", "Al", "Al", "Al", "Al", "Ga", "N", "N", "Ga", "N", "N", "Ga", "Ga", "N", "N", "Ga", "Ga", "N", "N", "Ga", "Ga", "Na", "Na", "Na", "Na", "Na", "Na", "Na", "Na", "Na", "Na", "Na", "Na", "Na", "Na", "Na", "Na", "Na", "Na"], "cartesian_positions_angstrom": [[3.146, 3.611, -12.134], [3.146, 9.096, -12.135], [1.563, 0.906, -12.136], [4.73, 0.906, -12.135], [4.708, 6.353, -12.135], [1.585, 6.353, -12.135], [6.291, 3.648, -12.132], [6.291, 9.058, -12.132], [3.144, 5.444, -10.574], [3.144, -0.0, -10.574], [1.57, 2.722, -10.574], [4.718, 2.722, -10.574], [1.572, 8.17, -10.574], [4.716, 8.17, -10.574], [6.289, 5.448, -10.574], [6.289, -0.004, -10.574], [3.145, 1.815, -9.85], [1.572, 4.539, -9.85], [4.718, 4.539, -9.85], [3.145, 7.262, -9.85], [6.29, 1.814, -9.85], [1.572, 9.987, -9.85], [4.717, 9.987, -9.85], [6.29, 7.263, -9.85], [3.145, 1.815, -7.887], [1.572, 4.539, -7.886], [4.718, 4.539, -7.886], [3.145, 7.263, -7.886], [6.291, 1.815, -7.887], [1.573, 9.987, -7.886], [4.718, 9.987, -7.886], [6.291, 7.263, -7.886], [6.291, 5.447, -7.32], [4.718, 2.723, -7.321], [1.572, 2.723, -7.321], [6.291, -0.001, -7.321], [3.145, 5.447, -7.32], [4.718, 8.171, -7.321], [1.573, 8.171, -7.321], [3.145, -0.001, -7.32], [-0.001, 0.0, -5.424], [3.144, 0.0, -5.424], [1.572, 2.724, -5.424], [-0.001, 5.448, -5.424], [4.717, 2.724, -5.424], [3.144, 5.448, -5.424], [1.572, 8.172, -5.424], [4.717, 8.172, -5.424], [4.717, 9.988, -4.762], [1.572, 9.988, -4.762], [-0.001, 1.816, -4.762], [4.717, 4.54, -4.762], [3.145, 1.816, -4.762], [1.572, 4.54, -4.762], [-0.001, 7.264, -4.762], [3.145, 7.264, -4.762], [4.718, 9.988, -2.798], [1.573, 9.988, -2.798], [0.0, 1.816, -2.798], [4.718, 4.54, -2.798], [3.145, 1.816, -2.798], [1.573, 4.54, -2.798], [0.0, 7.264, -2.798], [3.145, 7.264, -2.798], [0.0, 0.0, -2.226], [3.145, 0.0, -2.226], [1.573, 2.724, -2.226], [0.0, 5.448, -2.226], [4.718, 2.724, -2.226], [3.145, 5.448, -2.226], [1.573, 8.172, -2.226], [4.718, 8.172, -2.226], [0.0, 0.0, -0.334], [3.145, 0.0, -0.334], [1.573, 2.724, -0.334], [0.0, 5.448, -0.334], [4.718, 2.724, -0.334], [3.145, 5.448, -0.334], [1.573, 8.172, -0.334], [4.718, 8.172, -0.334], [4.718, 9.988, 0.334], [1.573, 9.988, 0.334], [0.0, 1.816, 0.334], [4.718, 4.54, 0.334], [3.145, 1.816, 0.334], [1.573, 4.54, 0.334], [0.0, 7.264, 0.334], [3.145, 7.264, 0.334], [4.718, 9.988, 2.3], [1.573, 9.988, 2.3], [0.0, 1.816, 2.3], [4.718, 4.54, 2.3], [3.145, 1.816, 2.3], [1.573, 4.54, 2.3], [0.0, 7.264, 2.3], [3.145, 7.264, 2.3], [0.0, 0.0, 2.872], [3.145, 0.0, 2.872], [1.573, 2.724, 2.872], [0.0, 5.448, 2.872], [4.718, 2.724, 2.872], [3.145, 5.448, 2.872], [1.573, 8.172, 2.872], [4.718, 8.172, 2.872], [-0.005, 0.002, 4.788], [3.148, 0.0, 4.773], [1.569, 2.721, 4.773], [-0.006, 5.446, 4.772], [4.723, 2.724, 4.79], [3.147, 5.45, 4.788], [1.575, 8.171, 4.773], [4.712, 8.177, 4.789], [4.711, 9.995, 5.424], [1.576, 9.987, 5.406], [0.008, 1.818, 5.427], [4.721, 4.542, 5.422], [3.141, 1.814, 5.409], [1.566, 4.536, 5.405], [0.003, 7.262, 5.402], [3.139, 7.267, 5.422], [4.696, 2.698, 7.917], [4.751, 8.155, 7.909], [1.565, 4.536, 7.372], [1.576, 9.984, 7.372], [3.134, 7.266, 7.454], [4.722, 4.539, 7.44], [6.297, 7.26, 7.365], [3.142, 1.815, 7.375], [4.709, 9.996, 7.445], [6.313, 1.817, 7.456], [3.111, 5.423, 7.912], [0.034, 5.469, 7.96], [1.528, 8.198, 7.96], [1.622, 2.753, 7.978], [0.033, 10.873, 7.922], [3.1, 10.92, 7.972], [4.734, 4.546, 10.143], [3.104, 5.418, 9.862], [0.027, 5.479, 9.867], [4.675, 10.013, 10.148], [1.645, 2.755, 9.898], [1.512, 8.185, 9.87], [6.344, 1.826, 10.118], [6.291, 7.249, 10.81], [3.08, 10.927, 9.885], [0.03, 10.864, 9.874], [3.117, 7.276, 10.082], [3.158, 1.805, 10.837], [4.747, 8.164, 9.849], [4.702, 2.7, 9.855], [1.524, 4.547, 10.809], [1.581, 9.942, 10.815], [5.567, 1.924, 13.277], [5.842, 5.526, 13.317], [5.85, 9.087, 13.287], [2.39, 7.33, 13.185], [2.567, 3.583, 13.432], [2.585, 11.007, 13.413], [5.586, 10.946, 16.536], [5.582, 7.306, 16.575], [5.59, 3.672, 16.577], [2.45, 9.101, 16.582], [2.458, 5.51, 16.569], [2.423, 1.853, 16.678], [5.129, 9.101, 19.739], [5.122, 5.52, 19.763], [5.13, 12.745, 19.779], [1.972, 7.297, 19.789], [1.975, 3.66, 19.771], [1.974, 10.956, 19.778]]}, "structure_relaxed_in_r2scan": {"lattice_angstrom": [[6.291, 0.0, 0.0], [0.0, 10.896, 0.0], [1.897, 0.945, 35.223]], "species": ["Na", "Na", "Na", "Na", "Na", "Na", "Na", "Na", "N", "N", "N", "N", "N", "N", "N", "N", "Ga", "Ga", "Ga", "Ga", "Ga", "Ga", "Ga", "Ga", "N", "N", "N", "N", "N", "N", "N", "N", "Al", "Al", "Al", "Al", "Al", "Al", "Al", "Al", "N", "N", "N", "N", "N", "N", "N", "N", "Ga", "Ga", "Ga", "Ga", "Ga", "Ga", "Ga", "Ga", "N", "N", "N", "N", "N", "N", "N", "N", "Al", "Al", "Al", "Al", "Al", "Al", "Al", "Al", "N", "N", "N", "N", "N", "N", "N", "N", "Ga", "Ga", "Ga", "Ga", "Ga", "Ga", "Ga", "Ga", "N", "N", "N", "N", "N", "N", "N", "N", "Al", "Al", "Al", "Al", "Al", "Al", "Al", "Al", "N", "N", "N", "N", "N", "N", "N", "N", "Ga", "Ga", "Ga", "Ga", "Ga", "Ga", "Ga", "Ga", "Al", "Al", "N", "N", "N", "N", "N", "N", "N", "N", "Al", "Al", "Al", "Al", "Al", "Al", "Ga", "N", "N", "Ga", "N", "N", "Ga", "Ga", "N", "N", "Ga", "Ga", "N", "N", "Ga", "Ga", "Na", "Na", "Na", "Na", "Na", "Na", "Na", "Na", "Na", "Na", "Na", "Na", "Na", "Na", "Na", "Na", "Na", "Na"], "cartesian_positions_angstrom": [[3.146, 3.622, -12.147], [3.147, 9.094, -12.147], [1.564, 0.912, -12.154], [4.724, 0.911, -12.158], [4.709, 6.36, -12.154], [1.578, 6.359, -12.158], [6.293, 3.646, -12.147], [6.291, 9.07, -12.147], [3.145, 5.448, -10.567], [3.145, 0.002, -10.567], [1.572, 2.725, -10.564], [4.719, 2.725, -10.565], [1.574, 8.173, -10.566], [4.718, 8.173, -10.564], [6.291, 5.45, -10.567], [6.29, 0.0, -10.567], [3.146, 1.817, -9.85], [1.573, 4.542, -9.851], [4.718, 4.542, -9.851], [3.145, 7.265, -9.85], [6.291, 1.817, -9.85], [1.573, 9.99, -9.851], [4.718, 9.99, -9.851], [6.291, 7.265, -9.85], [3.146, 1.816, -7.88], [1.573, 4.54, -7.88], [4.718, 4.54, -7.881], [3.145, 7.263, -7.88], [6.291, 1.815, -7.88], [1.573, 9.988, -7.881], [4.718, 9.988, -7.881], [6.291, 7.264, -7.88], [6.291, 5.448, -7.321], [4.718, 2.724, -7.322], [1.573, 2.724, -7.322], [6.291, 0.0, -7.321], [3.146, 5.448, -7.321], [4.718, 8.172, -7.322], [1.573, 8.172, -7.322], [3.146, 0.0, -7.321], [0.0, 0.001, -5.419], [3.146, 0.001, -5.419], [1.573, 2.725, -5.419], [0.0, 5.449, -5.419], [4.718, 2.725, -5.419], [3.146, 5.449, -5.419], [1.573, 8.173, -5.419], [4.718, 8.173, -5.419], [4.718, 9.989, -4.767], [1.573, 9.989, -4.767], [0.0, 1.817, -4.767], [4.718, 4.541, -4.767], [3.146, 1.817, -4.767], [1.573, 4.541, -4.767], [0.0, 7.265, -4.767], [3.146, 7.265, -4.767], [4.718, 9.988, -2.798], [1.573, 9.988, -2.798], [0.0, 1.816, -2.798], [4.718, 4.54, -2.798], [3.145, 1.816, -2.798], [1.573, 4.54, -2.798], [0.0, 7.264, -2.798], [3.145, 7.264, -2.798], [0.0, 0.0, -2.226], [3.145, 0.0, -2.226], [1.573, 2.724, -2.226], [0.0, 5.448, -2.226], [4.718, 2.724, -2.226], [3.145, 5.448, -2.226], [1.573, 8.172, -2.226], [4.718, 8.172, -2.226], [0.0, 0.0, -0.334], [3.145, 0.0, -0.334], [1.573, 2.724, -0.334], [0.0, 5.448, -0.334], [4.718, 2.724, -0.334], [3.145, 5.448, -0.334], [1.573, 8.172, -0.334], [4.718, 8.172, -0.334], [4.718, 9.988, 0.334], [1.573, 9.988, 0.334], [0.0, 1.816, 0.334], [4.718, 4.54, 0.334], [3.145, 1.816, 0.334], [1.573, 4.54, 0.334], [0.0, 7.264, 0.334], [3.145, 7.264, 0.334], [4.718, 9.988, 2.3], [1.573, 9.988, 2.3], [0.0, 1.816, 2.3], [4.718, 4.54, 2.3], [3.145, 1.816, 2.3], [1.573, 4.54, 2.3], [0.0, 7.264, 2.3], [3.145, 7.264, 2.3], [0.0, 0.0, 2.872], [3.145, 0.0, 2.872], [1.573, 2.724, 2.872], [0.0, 5.448, 2.872], [4.718, 2.724, 2.872], [3.145, 5.448, 2.872], [1.573, 8.172, 2.872], [4.718, 8.172, 2.872], [-0.004, 0.003, 4.774], [3.142, -0.001, 4.763], [1.567, 2.722, 4.774], [-0.004, 5.447, 4.763], [4.72, 2.72, 4.774], [3.142, 5.45, 4.774], [1.575, 8.168, 4.774], [4.712, 8.171, 4.774], [4.71, 9.991, 5.426], [1.572, 9.988, 5.423], [-0.001, 1.814, 5.442], [4.718, 4.54, 5.423], [3.143, 1.811, 5.423], [1.564, 4.542, 5.426], [-0.003, 7.259, 5.423], [3.144, 7.262, 5.442], [4.683, 2.736, 7.957], [4.75, 8.19, 7.956], [1.559, 4.542, 7.384], [1.569, 9.983, 7.377], [3.146, 7.257, 7.444], [4.714, 4.534, 7.377], [6.286, 7.256, 7.378], [3.141, 1.808, 7.378], [4.704, 9.989, 7.384], [6.292, 1.809, 7.444], [3.141, 5.402, 7.96], [-0.016, 5.447, 8.003], [1.537, 8.184, 7.957], [1.605, 2.742, 7.956], [-0.005, 10.849, 7.959], [3.13, 10.895, 8.002], [4.722, 4.518, 10.734], [3.14, 5.397, 9.868], [-0.035, 5.452, 9.88], [4.668, 10.017, 10.662], [1.612, 2.749, 9.864], [1.547, 8.174, 9.855], [6.306, 1.805, 10.09], [6.301, 7.25, 10.702], [3.11, 10.901, 9.879], [-0.005, 10.845, 9.867], [3.159, 7.253, 10.09], [3.156, 1.801, 10.703], [4.757, 8.198, 9.864], [4.693, 2.726, 9.855], [1.522, 4.569, 10.662], [1.577, 9.966, 10.733], [5.74, 2.011, 13.169], [6.012, 5.535, 13.284], [6.016, 9.183, 13.299], [2.613, 7.451, 13.176], [2.86, 3.733, 13.302], [2.863, 10.982, 13.286], [5.744, 10.991, 16.539], [5.725, 7.337, 16.572], [5.75, 3.691, 16.57], [2.603, 9.139, 16.574], [2.598, 5.542, 16.547], [2.581, 1.888, 16.58], [4.904, 9.136, 19.576], [4.901, 5.514, 19.585], [4.922, 12.766, 19.595], [1.775, 7.317, 19.598], [1.758, 3.688, 19.582], [1.755, 10.962, 19.588]]}}, {"contact_face": "(110)", "contact_strains_percent": [5.3, 3.2], "area_angstrom2": 68.5, "formula": "Al32Ga40N72Na27", "electron_barrier_eV": 1.17, "hole_barrier_eV": 3.02, "interface_energy_J_per_m2": 1.12, "rough_electron_barrier_at_the_opposite_face_eV": 2.77, "k_mesh": [4, 4, 1], "largest_force_eV_per_angstrom": 0.345, "relaxation_settled": true, "thickest_mixed_layer_angstrom": 0.0, "contact_atoms": 27, "contact_atoms_over_3.6_angstrom_from_the_semiconductors": 14, "structure_from_the_learned_potential": {"lattice_angstrom": [[-6.291, 0.0, 0.0], [3.145, -10.896, 0.0], [0.75, 2.219, 37.642]], "species": ["Na", "Na", "Na", "Na", "Na", "Na", "Na", "Na", "Na", "Na", "Na", "Na", "N", "N", "N", "N", "N", "N", "N", "N", "Ga", "Ga", "Ga", "Ga", "Ga", "Ga", "Ga", "Ga", "N", "N", "N", "N", "N", "N", "N", "N", "Al", "Al", "Al", "Al", "Al", "Al", "Al", "Al", "N", "N", "N", "N", "N", "N", "N", "N", "Ga", "Ga", "Ga", "Ga", "Ga", "Ga", "Ga", "Ga", "N", "N", "N", "N", "N", "N", "N", "N", "Al", "Al", "Al", "Al", "Al", "Al", "Al", "Al", "N", "N", "N", "N", "N", "N", "N", "N", "Ga", "Ga", "Ga", "Ga", "Ga", "Ga", "Ga", "Ga", "N", "N", "N", "N", "N", "N", "N", "N", "Al", "Al", "Al", "Al", "Al", "Al", "Al", "Al", "N", "N", "N", "N", "N", "N", "N", "N", "Ga", "Ga", "Ga", "Ga", "Ga", "Ga", "Ga", "Ga", "Al", "Al", "N", "N", "N", "N", "N", "N", "N", "N", "Al", "Al", "Al", "Al", "Al", "Al", "Ga", "N", "Ga", "Ga", "N", "N", "N", "N", "N", "Ga", "Ga", "Ga", "N", "N", "Ga", "Ga", "Na", "Na", "Na", "Na", "Na", "Na", "Na", "Na", "Na", "Na", "Na", "Na", "Na", "Na", "Na"], "cartesian_positions_angstrom": [[-0.022, -0.699, -15.549], [-3.165, -2.908, -15.558], [-0.025, -9.27, -15.53], [-0.002, -5.274, -15.557], [-3.144, -7.268, -12.173], [-3.143, -1.799, -12.124], [0.0, -7.266, -12.132], [-1.572, -4.531, -12.129], [1.573, -10.003, -12.129], [-4.718, -4.531, -12.129], [-1.571, -10.003, -12.128], [0.002, -1.838, -12.125], [1.574, -8.174, -10.586], [-1.577, -8.174, -10.585], [-3.147, -5.452, -10.588], [-0.002, -5.449, -10.567], [-0.002, -0.004, -10.57], [-3.147, -0.003, -10.567], [-4.72, -2.726, -10.568], [-1.574, -2.726, -10.569], [1.574, -6.358, -9.854], [-3.146, -9.08, -9.853], [-1.576, -6.358, -9.854], [-0.001, -9.079, -9.854], [-3.146, -3.635, -9.85], [-1.573, -0.91, -9.844], [-4.719, -0.91, -9.844], [-0.001, -3.634, -9.843], [0.0, -9.079, -7.891], [-3.146, -9.081, -7.889], [1.574, -6.357, -7.89], [-1.574, -6.357, -7.89], [-3.145, -3.634, -7.887], [-1.573, -0.909, -7.883], [-4.718, -0.909, -7.883], [0.0, -3.633, -7.883], [-0.0, -5.45, -7.322], [-1.573, -8.172, -7.322], [-3.146, -5.45, -7.32], [1.573, -8.172, -7.322], [3.145, -10.896, -7.319], [-0.0, -10.895, -7.32], [-1.573, -2.725, -7.318], [-4.718, -2.725, -7.318], [-1.574, -8.172, -5.426], [-3.146, -5.448, -5.425], [-4.719, -2.724, -5.423], [1.572, -8.172, -5.426], [-0.001, -5.449, -5.426], [-1.574, -2.724, -5.423], [-3.146, 0.001, -5.424], [-0.001, 0.001, -5.424], [-3.146, -9.079, -4.762], [1.572, -6.356, -4.762], [-0.001, -3.632, -4.762], [-0.001, -9.079, -4.762], [-1.573, -6.356, -4.762], [-3.146, -3.632, -4.761], [-4.719, -0.907, -4.762], [-1.574, -0.907, -4.761], [-3.145, -9.08, -2.798], [1.573, -6.356, -2.798], [0.0, -3.632, -2.798], [0.0, -9.08, -2.798], [-1.573, -6.356, -2.798], [-3.145, -3.632, -2.798], [-4.718, -0.908, -2.798], [-1.573, -0.908, -2.798], [-1.573, -8.172, -2.226], [-3.145, -5.448, -2.226], [-4.718, -2.724, -2.226], [1.573, -8.172, -2.226], [0.0, -5.448, -2.226], [-1.573, -2.724, -2.226], [-3.145, 0.0, -2.226], [0.0, 0.0, -2.226], [-1.573, -8.172, -0.334], [-3.145, -5.448, -0.334], [-4.718, -2.724, -0.334], [1.573, -8.172, -0.334], [0.0, -5.448, -0.334], [-1.573, -2.724, -0.334], [-3.145, 0.0, -0.334], [0.0, 0.0, -0.334], [-3.145, -9.08, 0.334], [1.573, -6.356, 0.334], [0.0, -3.632, 0.334], [0.0, -9.08, 0.334], [-1.573, -6.356, 0.334], [-3.145, -3.632, 0.334], [-4.718, -0.908, 0.334], [-1.573, -0.908, 0.334], [-3.145, -9.08, 2.3], [1.573, -6.356, 2.3], [0.0, -3.632, 2.3], [0.0, -9.08, 2.3], [-1.573, -6.356, 2.3], [-3.145, -3.632, 2.3], [-4.718, -0.908, 2.3], [-1.573, -0.908, 2.3], [-1.573, -8.172, 2.872], [-3.145, -5.448, 2.872], [-4.718, -2.724, 2.872], [1.573, -8.172, 2.872], [0.0, -5.448, 2.872], [-1.573, -2.724, 2.872], [-3.145, 0.0, 2.872], [0.0, 0.0, 2.872], [-1.57, -8.168, 4.79], [-3.142, -5.446, 4.79], [-4.717, -2.722, 4.79], [1.568, -8.173, 4.773], [-0.003, -5.451, 4.774], [-1.578, -2.728, 4.773], [-3.152, 0.004, 4.791], [0.001, -0.0, 4.772], [-3.151, -9.08, 5.404], [1.569, -6.358, 5.41], [-0.006, -3.637, 5.407], [0.005, -9.074, 5.423], [-1.567, -6.351, 5.425], [-3.142, -3.629, 5.425], [-4.727, -0.904, 5.421], [-1.569, -0.913, 5.401], [-3.111, -0.026, 7.902], [-3.171, -5.467, 7.923], [-0.009, -3.64, 7.373], [-3.154, -9.079, 7.368], [-3.141, -3.628, 7.451], [-4.735, -0.904, 7.45], [0.014, -9.077, 7.449], [1.573, -6.355, 7.378], [-1.565, -0.916, 7.365], [-1.561, -6.353, 7.45], [-4.757, -2.747, 7.913], [-1.605, -8.194, 7.911], [-1.533, -2.702, 7.97], [-3.197, -10.866, 7.961], [1.616, -8.142, 7.972], [0.044, -5.426, 7.976], [-4.752, -0.899, 10.082], [-4.762, -2.752, 9.861], [0.022, -9.063, 10.089], [-1.535, -6.334, 10.12], [-1.611, -8.185, 9.856], [1.631, -8.164, 9.888], [-3.204, -10.882, 9.872], [-1.545, -2.688, 9.88], [0.062, -5.417, 9.89], [-3.131, -3.623, 10.121], [-1.584, -0.908, 10.816], [1.564, -6.393, 10.838], [0.022, -10.913, 9.838], [-3.177, -5.474, 9.871], [-0.04, -3.629, 10.832], [-3.152, -9.122, 10.825], [-5.641, -0.599, 13.174], [-2.7, -7.35, 13.284], [1.03, -9.584, 13.222], [-2.01, -2.719, 13.277], [0.804, -5.007, 13.42], [-2.379, -9.434, 16.392], [-5.482, -2.748, 16.318], [0.705, -7.35, 16.285], [-2.387, -0.697, 16.425], [-2.378, -5.036, 16.27], [-5.537, -0.724, 19.272], [-2.389, -3.002, 19.328], [0.755, -5.066, 18.998], [-2.398, -7.109, 19.302], [0.751, -9.364, 19.258]]}, "structure_relaxed_in_r2scan": {"lattice_angstrom": [[-6.291, 0.0, 0.0], [3.145, -10.896, 0.0], [0.761, 2.227, 37.233]], "species": ["Na", "Na", "Na", "Na", "Na", "Na", "Na", "Na", "Na", "Na", "Na", "Na", "N", "N", "N", "N", "N", "N", "N", "N", "Ga", "Ga", "Ga", "Ga", "Ga", "Ga", "Ga", "Ga", "N", "N", "N", "N", "N", "N", "N", "N", "Al", "Al", "Al", "Al", "Al", "Al", "Al", "Al", "N", "N", "N", "N", "N", "N", "N", "N", "Ga", "Ga", "Ga", "Ga", "Ga", "Ga", "Ga", "Ga", "N", "N", "N", "N", "N", "N", "N", "N", "Al", "Al", "Al", "Al", "Al", "Al", "Al", "Al", "N", "N", "N", "N", "N", "N", "N", "N", "Ga", "Ga", "Ga", "Ga", "Ga", "Ga", "Ga", "Ga", "N", "N", "N", "N", "N", "N", "N", "N", "Al", "Al", "Al", "Al", "Al", "Al", "Al", "Al", "N", "N", "N", "N", "N", "N", "N", "N", "Ga", "Ga", "Ga", "Ga", "Ga", "Ga", "Ga", "Ga", "Al", "Al", "N", "N", "N", "N", "N", "N", "N", "N", "Al", "Al", "Al", "Al", "Al", "Al", "Ga", "N", "Ga", "Ga", "N", "N", "N", "N", "N", "Ga", "Ga", "Ga", "N", "N", "Ga", "Ga", "Na", "Na", "Na", "Na", "Na", "Na", "Na", "Na", "Na", "Na", "Na", "Na", "Na", "Na", "Na"], "cartesian_positions_angstrom": [[-0.03, -0.788, -15.519], [-3.153, -2.818, -15.524], [-0.04, -9.232, -15.484], [0.013, -5.284, -15.475], [-3.145, -7.261, -12.194], [-3.149, -1.794, -12.141], [-0.001, -7.26, -12.149], [-1.574, -4.525, -12.153], [1.572, -9.998, -12.152], [-4.717, -4.523, -12.153], [-1.574, -9.999, -12.152], [0.003, -1.834, -12.142], [1.574, -8.171, -10.573], [-1.575, -8.171, -10.572], [-3.146, -5.447, -10.574], [-0.0, -5.445, -10.562], [-0.0, -0.001, -10.56], [-3.146, 0.002, -10.556], [-4.718, -2.722, -10.554], [-1.573, -2.722, -10.558], [1.574, -6.355, -9.856], [-3.146, -9.077, -9.854], [-1.575, -6.355, -9.856], [-0.0, -9.077, -9.854], [-3.146, -3.632, -9.849], [-1.573, -0.906, -9.844], [-4.719, -0.906, -9.844], [-0.0, -3.632, -9.844], [-0.0, -9.079, -7.881], [-3.146, -9.08, -7.881], [1.573, -6.357, -7.882], [-1.574, -6.357, -7.882], [-3.146, -3.634, -7.877], [-1.573, -0.909, -7.874], [-4.719, -0.908, -7.874], [-0.001, -3.633, -7.875], [-0.0, -5.449, -7.324], [-1.573, -8.172, -7.324], [-3.146, -5.449, -7.322], [1.573, -8.171, -7.324], [3.145, -10.895, -7.321], [-0.0, -10.895, -7.322], [-1.573, -2.725, -7.32], [-4.718, -2.724, -7.32], [-1.573, -8.171, -5.419], [-3.146, -5.448, -5.418], [-4.718, -2.723, -5.417], [1.572, -8.171, -5.419], [-0.0, -5.448, -5.419], [-1.573, -2.723, -5.417], [-3.146, 0.002, -5.418], [-0.0, 0.001, -5.417], [-3.146, -9.079, -4.769], [1.572, -6.355, -4.769], [-0.0, -3.632, -4.769], [-0.0, -9.079, -4.769], [-1.573, -6.356, -4.769], [-3.146, -3.632, -4.768], [-4.718, -0.907, -4.769], [-1.573, -0.907, -4.768], [-3.145, -9.08, -2.798], [1.573, -6.356, -2.798], [0.0, -3.632, -2.798], [0.0, -9.08, -2.798], [-1.573, -6.356, -2.798], [-3.145, -3.632, -2.798], [-4.718, -0.908, -2.798], [-1.573, -0.908, -2.798], [-1.573, -8.172, -2.226], [-3.145, -5.448, -2.226], [-4.718, -2.724, -2.226], [1.573, -8.172, -2.226], [0.0, -5.448, -2.226], [-1.573, -2.724, -2.226], [-3.145, 0.0, -2.226], [0.0, 0.0, -2.226], [-1.573, -8.172, -0.334], [-3.145, -5.448, -0.334], [-4.718, -2.724, -0.334], [1.573, -8.172, -0.334], [0.0, -5.448, -0.334], [-1.573, -2.724, -0.334], [-3.145, 0.0, -0.334], [0.0, 0.0, -0.334], [-3.145, -9.08, 0.334], [1.573, -6.356, 0.334], [0.0, -3.632, 0.334], [0.0, -9.08, 0.334], [-1.573, -6.356, 0.334], [-3.145, -3.632, 0.334], [-4.718, -0.908, 0.334], [-1.573, -0.908, 0.334], [-3.145, -9.08, 2.3], [1.573, -6.356, 2.3], [0.0, -3.632, 2.3], [0.0, -9.08, 2.3], [-1.573, -6.356, 2.3], [-3.145, -3.632, 2.3], [-4.718, -0.908, 2.3], [-1.573, -0.908, 2.3], [-1.573, -8.172, 2.872], [-3.145, -5.448, 2.872], [-4.718, -2.724, 2.872], [1.573, -8.172, 2.872], [0.0, -5.448, 2.872], [-1.573, -2.724, 2.872], [-3.145, 0.0, 2.872], [0.0, 0.0, 2.872], [-1.569, -8.17, 4.78], [-3.142, -5.449, 4.769], [-4.719, -2.723, 4.774], [1.571, -8.174, 4.768], [-0.001, -5.448, 4.77], [-1.573, -2.726, 4.762], [-3.148, 0.001, 4.783], [0.002, -0.004, 4.77], [-3.148, -9.085, 5.414], [1.574, -6.354, 5.42], [-0.007, -3.631, 5.431], [0.005, -9.077, 5.433], [-1.571, -6.349, 5.436], [-3.142, -3.631, 5.43], [-4.723, -0.913, 5.438], [-1.568, -0.919, 5.423], [-3.114, -0.028, 7.925], [-3.171, -5.431, 7.965], [-0.013, -3.637, 7.387], [-3.151, -9.088, 7.37], [-3.142, -3.633, 7.379], [-4.726, -0.917, 7.43], [0.009, -9.08, 7.427], [1.576, -6.356, 7.373], [-1.566, -0.926, 7.378], [-1.57, -6.353, 7.42], [-4.723, -2.773, 7.958], [-1.604, -8.182, 7.931], [-1.581, -2.731, 8.029], [-3.182, -10.886, 7.983], [1.613, -8.148, 7.977], [0.032, -5.435, 7.977], [-4.729, -0.945, 10.139], [-4.732, -2.781, 9.849], [0.011, -9.062, 10.155], [-1.568, -6.306, 10.205], [-1.607, -8.171, 9.854], [1.624, -8.188, 9.873], [-3.169, -10.888, 9.88], [-1.615, -2.715, 9.902], [0.047, -5.429, 9.878], [-3.174, -3.673, 10.747], [-1.562, -0.937, 10.811], [1.584, -6.391, 10.785], [0.024, -10.913, 9.851], [-3.194, -5.464, 9.847], [-0.046, -3.596, 10.688], [-3.139, -9.119, 10.834], [-5.722, -0.525, 13.223], [-2.702, -7.218, 13.296], [0.987, -9.585, 13.3], [-2.06, -2.803, 13.321], [0.933, -4.851, 13.325], [-2.418, -9.311, 16.431], [-5.474, -2.761, 16.166], [0.682, -7.242, 16.108], [-2.363, -0.775, 16.472], [-2.37, -5.008, 16.238], [-5.565, -0.792, 19.065], [-2.39, -3.125, 19.296], [0.758, -5.036, 18.726], [-2.391, -6.965, 19.252], [0.783, -9.257, 19.038]]}}, {"contact_face": "(211)", "contact_strains_percent": [5.3, -0.7], "area_angstrom2": 68.5, "formula": "Al32Ga40N72Na25", "electron_barrier_eV": 0.95, "hole_barrier_eV": 3.24, "interface_energy_J_per_m2": 1.16, "rough_electron_barrier_at_the_opposite_face_eV": 3.53, "k_mesh": [4, 4, 1], "largest_force_eV_per_angstrom": 0.108, "relaxation_settled": true, "thickest_mixed_layer_angstrom": 0.0, "contact_atoms": 25, "contact_atoms_over_3.6_angstrom_from_the_semiconductors": 12, "structure_from_the_learned_potential": {"lattice_angstrom": [[6.291, 0.0, 0.0], [0.0, 10.896, 0.0], [1.411, -1.577, 35.389]], "species": ["Na", "Na", "Na", "Na", "Na", "Na", "Na", "N", "N", "N", "N", "N", "N", "N", "N", "Ga", "Ga", "Ga", "Ga", "Ga", "Ga", "Ga", "Ga", "N", "N", "N", "N", "N", "N", "N", "N", "Al", "Al", "Al", "Al", "Al", "Al", "Al", "Al", "N", "N", "N", "N", "N", "N", "N", "N", "Ga", "Ga", "Ga", "Ga", "Ga", "Ga", "Ga", "Ga", "N", "N", "N", "N", "N", "N", "N", "N", "Al", "Al", "Al", "Al", "Al", "Al", "Al", "Al", "N", "N", "N", "N", "N", "N", "N", "N", "Ga", "Ga", "Ga", "Ga", "Ga", "Ga", "Ga", "Ga", "N", "N", "N", "N", "N", "N", "N", "N", "Al", "Al", "Al", "Al", "Al", "Al", "Al", "Al", "N", "N", "N", "N", "N", "N", "N", "N", "Ga", "Ga", "Ga", "Ga", "Ga", "Ga", "Ga", "Ga", "Al", "Al", "N", "N", "N", "N", "N", "N", "N", "N", "Al", "Al", "Al", "Al", "Al", "Al", "Ga", "Ga", "N", "N", "N", "Ga", "Ga", "N", "N", "N", "Ga", "Ga", "N", "N", "Ga", "Ga", "Na", "Na", "Na", "Na", "Na", "Na", "Na", "Na", "Na", "Na", "Na", "Na", "Na", "Na", "Na", "Na", "Na", "Na"], "cartesian_positions_angstrom": [[4.752, 1.0, -12.106], [4.759, 6.254, -12.107], [3.146, 9.074, -12.119], [0.0, 9.074, -12.118], [1.532, 6.256, -12.106], [1.541, 1.0, -12.105], [3.147, 3.612, -12.083], [4.716, 8.169, -10.573], [3.144, -0.001, -10.576], [6.289, 0.002, -10.574], [3.144, 5.44, -10.569], [1.571, 8.169, -10.573], [4.695, 2.709, -10.521], [6.289, 5.467, -10.517], [1.592, 2.71, -10.521], [4.717, 9.992, -9.857], [3.144, 7.251, -9.86], [4.738, 4.52, -9.873], [6.29, 1.848, -9.872], [1.572, 9.992, -9.857], [1.551, 4.521, -9.873], [6.29, 7.268, -9.836], [3.144, 1.807, -9.815], [4.717, 9.987, -7.885], [3.145, 7.264, -7.886], [1.574, 9.987, -7.885], [4.717, 4.538, -7.881], [6.29, 1.815, -7.881], [1.573, 4.538, -7.882], [6.291, 7.272, -7.871], [3.145, 1.806, -7.853], [6.291, 5.445, -7.332], [3.145, 5.442, -7.333], [1.57, 2.724, -7.325], [6.291, 0.004, -7.329], [1.574, 8.172, -7.323], [4.721, 2.724, -7.325], [4.716, 8.172, -7.323], [3.145, 10.892, -7.315], [-0.001, -0.001, -5.424], [3.144, -0.004, -5.415], [1.57, 2.724, -5.419], [-0.001, 5.449, -5.424], [4.718, 2.724, -5.419], [3.144, 5.449, -5.424], [1.573, 8.173, -5.421], [4.716, 8.173, -5.421], [4.719, 9.988, -4.764], [1.57, 9.988, -4.764], [-0.001, 1.816, -4.766], [4.718, 4.541, -4.768], [3.144, 1.817, -4.767], [1.572, 4.541, -4.768], [-0.001, 7.263, -4.768], [3.144, 7.263, -4.766], [4.718, 9.988, -2.798], [1.573, 9.988, -2.798], [0.0, 1.816, -2.798], [4.718, 4.54, -2.798], [3.145, 1.816, -2.798], [1.573, 4.54, -2.798], [0.0, 7.264, -2.798], [3.145, 7.264, -2.798], [0.0, 0.0, -2.226], [3.145, 0.0, -2.226], [1.573, 2.724, -2.226], [0.0, 5.448, -2.226], [4.718, 2.724, -2.226], [3.145, 5.448, -2.226], [1.573, 8.172, -2.226], [4.718, 8.172, -2.226], [0.0, 0.0, -0.334], [3.145, 0.0, -0.334], [1.573, 2.724, -0.334], [0.0, 5.448, -0.334], [4.718, 2.724, -0.334], [3.145, 5.448, -0.334], [1.573, 8.172, -0.334], [4.718, 8.172, -0.334], [4.718, 9.988, 0.334], [1.573, 9.988, 0.334], [0.0, 1.816, 0.334], [4.718, 4.54, 0.334], [3.145, 1.816, 0.334], [1.573, 4.54, 0.334], [0.0, 7.264, 0.334], [3.145, 7.264, 0.334], [4.718, 9.988, 2.3], [1.573, 9.988, 2.3], [0.0, 1.816, 2.3], [4.718, 4.54, 2.3], [3.145, 1.816, 2.3], [1.573, 4.54, 2.3], [0.0, 7.264, 2.3], [3.145, 7.264, 2.3], [0.0, 0.0, 2.872], [3.145, 0.0, 2.872], [1.573, 2.724, 2.872], [0.0, 5.448, 2.872], [4.718, 2.724, 2.872], [3.145, 5.448, 2.872], [1.573, 8.172, 2.872], [4.718, 8.172, 2.872], [-0.002, -0.004, 4.788], [3.145, -0.004, 4.788], [1.572, 2.727, 4.773], [-0.001, 5.444, 4.788], [4.717, 2.73, 4.775], [3.144, 5.445, 4.788], [1.571, 8.179, 4.775], [4.717, 8.177, 4.774], [4.717, 9.984, 5.425], [1.572, 9.986, 5.425], [-0.001, 1.821, 5.406], [4.717, 4.538, 5.424], [3.145, 1.822, 5.406], [1.572, 4.534, 5.423], [-0.001, 7.27, 5.405], [3.144, 7.27, 5.405], [4.718, 2.684, 7.961], [4.718, 8.125, 7.963], [1.573, 4.531, 7.445], [1.573, 9.988, 7.453], [3.145, 7.27, 7.369], [6.292, 7.27, 7.37], [4.718, 4.54, 7.454], [4.719, 9.979, 7.448], [6.29, 1.821, 7.371], [3.147, 1.821, 7.371], [0.007, 5.488, 7.919], [3.139, 5.488, 7.919], [1.573, 2.678, 7.964], [-0.005, 10.936, 7.921], [3.151, 10.936, 7.922], [1.573, 8.133, 7.959], [4.717, 4.526, 10.105], [4.718, 9.939, 10.143], [0.01, 5.495, 9.871], [3.134, 5.495, 9.871], [1.571, 2.656, 9.873], [6.274, 1.858, 10.819], [3.154, 1.858, 10.819], [-0.011, 10.943, 9.874], [3.155, 10.943, 9.874], [1.571, 8.128, 9.861], [6.303, 7.304, 10.814], [3.124, 7.304, 10.814], [4.716, 8.102, 9.871], [4.717, 2.681, 9.864], [1.572, 4.493, 10.149], [1.572, 9.973, 10.116], [4.691, 0.395, 13.224], [4.712, 3.644, 13.187], [4.703, 7.481, 13.38], [1.561, 2.021, 13.433], [1.549, 5.84, 13.266], [1.545, 9.106, 13.241], [4.588, 9.315, 16.499], [4.567, 2.028, 16.501], [4.571, 5.622, 16.486], [1.437, 0.233, 16.734], [1.414, 3.805, 16.763], [1.43, 7.474, 16.647], [4.567, 0.247, 19.706], [4.562, 3.83, 19.701], [4.56, 7.484, 19.627], [1.419, 2.045, 20.832], [1.412, 5.673, 19.816], [1.418, 9.317, 19.807]]}, "structure_relaxed_in_r2scan": {"lattice_angstrom": [[6.291, 0.0, 0.0], [0.0, 10.896, 0.0], [1.412, -1.554, 35.358]], "species": ["Na", "Na", "Na", "Na", "Na", "Na", "Na", "N", "N", "N", "N", "N", "N", "N", "N", "Ga", "Ga", "Ga", "Ga", "Ga", "Ga", "Ga", "Ga", "N", "N", "N", "N", "N", "N", "N", "N", "Al", "Al", "Al", "Al", "Al", "Al", "Al", "Al", "N", "N", "N", "N", "N", "N", "N", "N", "Ga", "Ga", "Ga", "Ga", "Ga", "Ga", "Ga", "Ga", "N", "N", "N", "N", "N", "N", "N", "N", "Al", "Al", "Al", "Al", "Al", "Al", "Al", "Al", "N", "N", "N", "N", "N", "N", "N", "N", "Ga", "Ga", "Ga", "Ga", "Ga", "Ga", "Ga", "Ga", "N", "N", "N", "N", "N", "N", "N", "N", "Al", "Al", "Al", "Al", "Al", "Al", "Al", "Al", "N", "N", "N", "N", "N", "N", "N", "N", "Ga", "Ga", "Ga", "Ga", "Ga", "Ga", "Ga", "Ga", "Al", "Al", "N", "N", "N", "N", "N", "N", "N", "N", "Al", "Al", "Al", "Al", "Al", "Al", "Ga", "Ga", "N", "N", "N", "Ga", "Ga", "N", "N", "N", "Ga", "Ga", "N", "N", "Ga", "Ga", "Na", "Na", "Na", "Na", "Na", "Na", "Na", "Na", "Na", "Na", "Na", "Na", "Na", "Na", "Na", "Na", "Na", "Na"], "cartesian_positions_angstrom": [[4.753, 1.013, -12.115], [4.762, 6.259, -12.117], [3.146, 9.079, -12.128], [0.0, 9.079, -12.127], [1.529, 6.259, -12.116], [1.539, 1.013, -12.115], [3.146, 3.617, -12.102], [4.719, 8.173, -10.576], [3.146, 0.007, -10.582], [6.291, 0.012, -10.579], [3.146, 5.441, -10.574], [1.572, 8.173, -10.575], [4.7, 2.716, -10.522], [6.291, 5.467, -10.521], [1.592, 2.716, -10.522], [4.718, 9.997, -9.86], [3.146, 7.254, -9.861], [4.74, 4.523, -9.872], [6.291, 1.857, -9.869], [1.573, 9.997, -9.86], [1.551, 4.523, -9.872], [6.291, 7.271, -9.836], [3.146, 1.813, -9.814], [4.718, 9.988, -7.891], [3.145, 7.263, -7.891], [1.573, 9.988, -7.891], [4.717, 4.539, -7.884], [6.291, 1.814, -7.883], [1.573, 4.54, -7.884], [6.291, 7.272, -7.874], [3.145, 1.806, -7.854], [6.291, 5.446, -7.33], [3.145, 5.443, -7.329], [1.57, 2.726, -7.322], [6.29, 0.005, -7.326], [1.575, 8.174, -7.322], [4.721, 2.725, -7.322], [4.716, 8.173, -7.322], [3.145, 10.892, -7.313], [0.0, -0.0, -5.419], [3.146, -0.003, -5.412], [1.572, 2.725, -5.414], [0.0, 5.45, -5.419], [4.719, 2.726, -5.414], [3.146, 5.45, -5.419], [1.574, 8.174, -5.418], [4.717, 8.174, -5.418], [4.72, 9.988, -4.769], [1.572, 9.988, -4.769], [0.0, 1.817, -4.772], [4.719, 4.542, -4.774], [3.146, 1.818, -4.773], [1.573, 4.542, -4.774], [0.0, 7.264, -4.774], [3.146, 7.264, -4.771], [4.718, 9.988, -2.798], [1.573, 9.988, -2.798], [0.0, 1.816, -2.798], [4.718, 4.54, -2.798], [3.145, 1.816, -2.798], [1.573, 4.54, -2.798], [0.0, 7.264, -2.798], [3.145, 7.264, -2.798], [0.0, 0.0, -2.226], [3.145, 0.0, -2.226], [1.573, 2.724, -2.226], [0.0, 5.448, -2.226], [4.718, 2.724, -2.226], [3.145, 5.448, -2.226], [1.573, 8.172, -2.226], [4.718, 8.172, -2.226], [0.0, 0.0, -0.334], [3.145, 0.0, -0.334], [1.573, 2.724, -0.334], [0.0, 5.448, -0.334], [4.718, 2.724, -0.334], [3.145, 5.448, -0.334], [1.573, 8.172, -0.334], [4.718, 8.172, -0.334], [4.718, 9.988, 0.334], [1.573, 9.988, 0.334], [0.0, 1.816, 0.334], [4.718, 4.54, 0.334], [3.145, 1.816, 0.334], [1.573, 4.54, 0.334], [0.0, 7.264, 0.334], [3.145, 7.264, 0.334], [4.718, 9.988, 2.3], [1.573, 9.988, 2.3], [0.0, 1.816, 2.3], [4.718, 4.54, 2.3], [3.145, 1.816, 2.3], [1.573, 4.54, 2.3], [0.0, 7.264, 2.3], [3.145, 7.264, 2.3], [0.0, 0.0, 2.872], [3.145, 0.0, 2.872], [1.573, 2.724, 2.872], [0.0, 5.448, 2.872], [4.718, 2.724, 2.872], [3.145, 5.448, 2.872], [1.573, 8.172, 2.872], [4.718, 8.172, 2.872], [0.002, -0.001, 4.783], [3.145, -0.001, 4.783], [1.574, 2.724, 4.773], [-0.001, 5.446, 4.783], [4.719, 2.73, 4.78], [3.148, 5.446, 4.783], [1.574, 8.179, 4.779], [4.719, 8.172, 4.773], [4.719, 9.982, 5.422], [1.573, 9.99, 5.434], [0.002, 1.82, 5.417], [4.719, 4.541, 5.435], [3.145, 1.82, 5.417], [1.573, 4.534, 5.421], [-0.0, 7.267, 5.415], [3.147, 7.267, 5.415], [4.718, 2.694, 7.972], [4.719, 8.145, 7.986], [1.573, 4.526, 7.401], [1.574, 9.995, 7.441], [3.143, 7.266, 7.378], [6.294, 7.265, 7.378], [4.718, 4.545, 7.444], [4.718, 9.975, 7.405], [6.289, 1.818, 7.381], [3.148, 1.819, 7.381], [0.028, 5.471, 7.944], [3.118, 5.472, 7.943], [1.573, 2.7, 7.992], [-0.024, 10.92, 7.944], [3.17, 10.921, 7.944], [1.573, 8.144, 7.966], [4.72, 4.56, 10.136], [4.72, 9.923, 10.434], [0.04, 5.478, 9.86], [3.108, 5.477, 9.859], [1.575, 2.672, 9.878], [6.282, 1.841, 10.776], [3.157, 1.841, 10.778], [-0.033, 10.927, 9.863], [3.182, 10.928, 9.863], [1.574, 8.16, 9.86], [6.311, 7.284, 10.771], [3.129, 7.284, 10.766], [4.72, 8.116, 9.872], [4.719, 2.711, 9.87], [1.573, 4.477, 10.466], [1.575, 10.004, 10.152], [4.707, 0.345, 13.294], [4.717, 3.626, 13.181], [4.711, 7.526, 13.346], [1.569, 2.076, 13.416], [1.564, 5.783, 13.347], [1.556, 9.071, 13.263], [4.568, 9.321, 16.521], [4.558, 2.043, 16.588], [4.561, 5.629, 16.491], [1.418, 0.245, 16.82], [1.41, 3.808, 16.869], [1.42, 7.488, 16.717], [4.554, 0.232, 19.621], [4.551, 3.862, 19.623], [4.551, 7.488, 19.574], [1.408, 2.045, 20.394], [1.404, 5.713, 19.782], [1.407, 9.291, 19.779]]}}], "run_times": ["structure search with the learned potential PET-MAD, 3 runs (169 to 171 atoms): 589 to 640 s each on 16 vCPUs (Intel Xeon).", "r²SCAN relaxation in our DFT code, 3 runs (169 to 171 atoms): 133 to 379 s each on 16 vCPUs (AMD EPYC, Intel Xeon).", "r²SCAN single point in our DFT code (170 atoms): 579 s on 16 vCPUs (AMD EPYC).", "r²SCAN single point in our DFT code, 2 runs (169 to 171 atoms): 210 to 398 s each on 16 vCPUs (AMD EPYC, Intel Xeon)."]}